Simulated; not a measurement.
{"formula": "Sr2Al2O5", "space_group": "Ima2", "property": "surface energy and band edges", "of": {"face": "(1 1 0)", "terminations": ["half a plane of Al, with SrO at 0.50 Å beneath it as cut", "half a plane of Al, with SrO at 0.50 Å beneath it as cut"]}, "method": {"name": "r²SCAN on a slab, with HSE06 for the band edges that are marked so", "program": "dft", "known_error": "In our tests on ten faces, ionisation energies were on average 0.4 eV off in HSE06 and 0.8 in r²SCAN, and up to 1.1 and 1.7 too low (MgO), and seven faces' affinities 0.3 and 0.4 eV off on average, and up to 0.9 and 1.2; the surface energy is untested."}, "notes": ["The band edges are the crystal's own, and leave out the face's states in the gap, which either side may hold.", "The cut leaves half of one plane on each side, and a face that ends in a whole plane can have very different values.", "The cut breaks 18.6 Sr–O (2.48 to 2.59 Å) and 7.0 Al–O (1.94 to 2.12 Å) bonds per nm², for the two new faces together.", "The slab's two sides end in the same planes, but their atoms may lie differently, so its energy and stress are their means, and any pair of numbers has one for each.", "The slab is bare and stoichiometric. A learned potential (PET-OMat) chose its cut and starting positions, from which r²SCAN relaxed it, with its middle held. A reconstruction may have been missed.", "The remaining notes are on the crystal's structure and ground state.", "The gap in r²SCAN is typically 20 to 30% too narrow, by our tests."], "caution": "Some of these results are doubtful; see the notes after them.", "values": {"mean_surface_energy_J_per_m2": 1.17, "ionisation_energy_eV": [3.89, 3.79], "electron_affinity_eV": [0.32, 0.22], "ionisation_energy_hse06_eV": [4.6, 4.49], "electron_affinity_hse06_eV": [0.02, -0.08], "empty_surface_states_below_conduction_bottom_eV": 1.0, "mean_tensile_surface_stress_averaged_over_directions_N_per_m": -0.2, "outer_atoms_move_out_from_slab_middle_A": [{"Al": -0.59}, {"Al": -0.64}]}, "structure": {"cell": {"a": 14.867, "b": 5.547, "c": 5.423}, "sites": [["Sr", "8c", 0.1116, 0.0122, 0], ["Al", "4a", 0, 0, 0.4963], ["Al", "4b", 0.25, 0.572, 0.0237], ["O", "4b", 0.25, 0.6739, 0.33], ["O", "8c", 0.0072, 0.7478, 0.2474], ["O", "8c", 0.1414, 0.0489, 0.4858]], "relaxed_in": "r²SCAN", "starting_structure": "a calculated one from the Alexandria database", "slab": {"atoms": 108, "thickness_A": 15.6, "surface_cell": {"a": 8.38, "b": 10.85, "gamma": 108.9}}}, "ground_state": {"method": "r²SCAN", "program": "dft", "energy_above_hull_meV_per_atom": 52, "magnetic_order": "none"}, "notes_on_the_results": {"notes": ["The surface energy isn't converged with thickness: a thinner slab gives 1.28 J/m².", "The lowest of the face's empty states lies only 1.22 eV under the lower of the two vacuum levels. If it's on that side, it may reach well outside the face."]}, "run_times": {"this_property": ["The learned potential PET-OMat, first guess at the structure, which DFT may not use (18 atoms): 10 s on 4 vCPUs (AMD EPYC).", "The learned potential PET-OMat, screening and relaxations of candidate slabs, 5 runs (at most 128 atoms): from 1.7 min (1 face) to 7.9 min (12 faces) on 16 vCPUs, summing to 18 min.", "r²SCAN single point, 18 runs: from 20 s (72 atoms, 4 k-points, cell with vacuum) to 5.1 min (36 atoms, 455 k-points) on 16 vCPUs, summing to 37 min.", "r²SCAN single point, 3 runs (18 atoms): from 15 s (4×4×4 k-mesh) to 24 s (60 k-points) on 4 vCPUs (AMD EPYC), summing to 58 s.", "r²SCAN single point, 3 runs: from 21 s (36 atoms, 30 k-points) to 2.7 min (18 atoms, 900 k-points) on 4 vCPUs (Intel Xeon), summing to 3.5 min.", "r²SCAN single point (72 atoms, 6 k-points, cell with vacuum): 29 s on 16 vCPUs (AMD EPYC).", "r²SCAN relaxation in a fixed cell (72 atoms, 4 k-points, cell with vacuum, 6 steps): 86 s on 4 vCPUs (Intel Xeon 6975P-C).", "r²SCAN relaxation in a fixed cell (108 atoms, 4 k-points, cell with vacuum, 8 steps): 2.5 min on 16 vCPUs (Intel Xeon).", "r²SCAN single point with band energies (108 atoms, 6 k-points, bands at 17 k-points, cell with vacuum): 1.9 min on 16 vCPUs (AMD EPYC).", "r²SCAN single point with band energies, 2 runs (18 atoms, 32 k-points, bands at 1 k-point): 8 to 12 s each on 4 vCPUs (AMD EPYC).", "HSE06 single point (18 atoms, 32 k-points): 20 s on 16 vCPUs (Intel Xeon).", "HSE06 single point (72 atoms, 4 k-points, cell with vacuum): 69 s on 16 vCPUs (AMD EPYC).", "Together these used 17 vCPU-hours.", "These runs were for 6 cuts of its faces together."]}}